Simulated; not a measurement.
{"formula": "SmBr3", "space_group": "Cmcm", "property": "refractive index and optical absorption", "method": {"name": "r²SCAN+rVV10 by independent particles, moved to HSE06's gap, without excitons, local fields, phonons or spin–orbit coupling", "program": "our DFT code"}, "notes": ["Local fields would lower the index and the absorption most for light polarised perpendicular to its layers. In our tests on four layered semiconductors, that index less the one within the layers was 0.2 to 0.6 too high, so a large birefringence may be half the real one, and a small one many times too small or of the wrong sign. The 4f electrons of Sm are held in the core, so every transition from or to them is missing, and the real crystal can absorb light below these onsets.", "The onsets share the error of HSE06's gap. In our tests on six semiconductors with 4f electrons in the core, HSE06's gap was narrower than the measured one, mostly an edge of absorption, by 0.35 eV on average and by up to 0.6.", "Coordinates of k are in the reciprocal axes of the conventional cell.", "The remaining notes are on the crystal's structure and ground state.", "Only estimates put some other structures of this formula higher, so one may still be lower. They rest partly on a stored DFT result in VASP's r²SCAN+rVV10, shifted by a fit to the scale of our DFT code's r²SCAN+rVV10, and partly on a structure that a learned potential relaxed, and DFT didn't.", "Sm is calculated as trivalent, with its 4f electrons held in the core, so their moment and levels are left out. Its PAW file is pslibrary's, regenerated with an added f projector that was set by agreement with VASP.", "Sm's empty 4f level may really lie below the conduction band, and narrow the gap.", "The gap in r²SCAN+rVV10 is usually too narrow, unless a real 4f level lies inside it."], "values": {"refractive_index_at_long_wavelengths": 2.07, "electronic_permittivity": 4.28, "refractive_index_at_589_nm": 2.13, "refractive_index_at_589_nm_by_polarisation": {"along a": 2.18, "along b": 2.06, "along c": 2.14}, "birefringence_at_long_wavelengths": 0.1, "birefringence_at_589_nm": 0.112, "abbe_number": 25, "onset_of_direct_absorption_at_1_per_μm_eV": 4.39, "onset_above_band_gap_eV": 0.71, "onset_of_direct_absorption_at_10_per_μm_eV": 4.87, "direct_absorption_at_589_nm_per_μm": 0, "efficiency_of_an_ideal_solar_cell_0.5_μm_thick_by_direct_absorption_percent": 0.0}, "structure": {"cell": {"a": 4.03, "b": 12.712, "c": 9.103}, "sites": [["Sm", "4c", 0, 0.2428, 0.25], ["Br", "4c", 0, 0.582, 0.25], ["Br", "8f", 0, 0.1458, 0.5657]], "relaxed_in": "r²SCAN+rVV10", "starting_structure": "a calculated one from the Materials Project"}, "ground_state": {"method": "r²SCAN+rVV10", "program": "our DFT code", "energy_above_hull_meV_per_atom": 0, "magnetic_order_without_4f_moments": "none"}, "notes_on_the_results": {"notes": ["Every transition is moved up by 0.67 eV, which makes the least direct gap 3.90 eV, as in HSE06. The band gap in HSE06 is 3.68 eV, and without phonons nothing is absorbed between the two.", "The transition across r²SCAN+rVV10's least direct gap, at the zone-boundary point k = (0, 1, 0), is forbidden or nearly so: its Kane energy 2|p|²/m is under 0.01 eV. The first transition at that point whose mean Kane energy is 1 eV or more lies 0.81 eV higher.", "Direct absorption that is under 1 per μm, but can still matter in a thick piece, begins at the least direct gap of 3.90 eV.", "Some polarisation reaches 1 per μm at 4.01 eV, and at 4.57 eV all of them do, a spread of 0.57 eV. By axis, it is first reached at 4.57 eV along a, 4.49 eV along b and 4.01 eV along c.", "Up to 11 eV, the mean ε₂, smoothed, has a peak of 7.9 at 7.2 eV."], "on_the_method": {"known_error": "We have no test with 4f electrons held in the core, and in our tests on 54 other crystals with direct gaps over 1.2 eV, it missed the refractive index measured below the gap by 3% on average."}}, "run_times": {"this_property": ["Our DFT code, HSE06 single point with band energies (8 atoms, 24 k-points, bands at 2 k-points): 38 s on 16 vCPUs (AMD EPYC).", "Our DFT code, r²SCAN+rVV10 single point with independent-particle optics, 2 runs (8 atoms, 80 k-points): 28 s (1 k-point for the optics, 28 empty bands) and 1.7 min (52 empty bands) on 4 vCPUs (AMD EPYC).", "Together these used 19 vCPU-minutes."]}}